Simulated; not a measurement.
{"formula": "Sr5PtAg", "space_group": "P2_1/m", "property": "Bader charges", "method": {"name": "r²SCAN, with Bader's analysis of the density", "program": "our DFT code", "known_error": "In our tests on over 100 crystals, our DFT code's and VASP's mean charges of an element differed by 0.01 e in the median, and by about 0.3 e at most, in perchlorates, where our DFT code's match a calculation with all the electrons."}, "notes": ["Sites are numbered by element in the order of the structure's list, and are given only where an element's atoms differ by 0.05 e or more.", "A Bader charge is not an oxidation state: in a salt it's usually smaller, and in an alloy it also counts how the atoms share the space.", "Our own script averages the atoms' charges, and gives any maximum of the density on a bond between two like atoms of a non-metal or metalloid to those atoms.", "Electrons between the atoms, as in an electride, count as an atom's unless the density has a maximum there.", "The values leave out spin–orbit coupling."], "values": {"mean_charges_e": {"Sr": 0.93, "Pt": -2.52, "Ag": -2.12}, "charges_of_unlike_sites_e": {"Sr1": 0.92, "Sr2": 0.95, "Sr3": 0.96, "Sr4": 0.92, "Sr5": 0.89}, "mean_basin_volumes_Å3": {"Sr": 33.6, "Pt": 54.6, "Ag": 57.7}}, "structure": {"cell": {"a": 8.666, "b": 4.599, "c": 14.067, "beta": 92.23}, "sites": [["Sr", "2e", 0.0665, 0.25, 0.1617], ["Sr", "2e", 0.3469, 0.25, 0.7823], ["Sr", "2e", 0.3613, 0.25, 0.3678], ["Sr", "2e", 0.6669, 0.25, 0.98], ["Sr", "2e", 0.8545, 0.25, 0.428], ["Pt", "2e", 0.439, 0.25, 0.1503], ["Ag", "2e", 0.9358, 0.25, 0.666]], "relaxed_in": "r²SCAN", "starting_structure": "a calculated one from the Alexandria database"}, "ground_state": {"method": "r²SCAN", "program": "our DFT code", "energy_above_hull_meV_per_atom": 59, "magnetic_order": "none"}, "run_times": {"this_property": ["Our DFT code, r²SCAN single point with Bader charges (14 atoms, 162 k-points): 17 s on 16 vCPUs (AMD EPYC)."]}}